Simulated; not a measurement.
{"compound": "La2(OtBu)2(C5H5)4", "formula": "C28H38La2O2", "g_per_mol": 684.4, "ligands_with_charges_guessed_from_their_bond_lengths": {"OtBu": "CC(C)(C)[O-], bound by 1 O to 2 metal atoms in the start", "C5H5": "c1cc[cH-]c1, bound by 5 C in the start"}, "crystal": "This packing is hypothetical. The start is the measured structure of Er2(OtBu)2(C5H5)4 (at 200 K, Pagano and Schnick, 2008, doi:10.1107/S1600536808004248; COD 2217836), with its Er replaced by La. A real crystal of the compound, if there is one, may pack or join in another way, which would probably make it less volatile. As it's used here, it's in P2_1/c and is made of molecules, with 2 C28H38La2O2 in a primitive cell.", "method": "Plane-wave PAW DFT in VASP 6.6.1, at 520 eV, without spin–orbit coupling. rev-vdW-DF2 relaxed the crystal, with its cell and in its starting symmetry unless a mode at Γ proved clearly unstable, and the free molecule. r²SCAN-D4, r²SCAN+rVV10 and, in all but the dearest crystals, PBE0-D4 are single points on those structures. The compound is taken to stay this crystal and to evaporate whole: melting, other crystal forms, the loss of a ligand and decomposition weren't calculated, so a value doesn't show that it can be sublimed. Each molecule is in a cube that keeps it over 9 Å from its images, with a dipole correction. The crystal's k-mesh is 2×2×1 for its energies, in a primitive cell of 8.4×10.2×16.0 Å, and repeats over at least 10.5 Å for its relaxation. PBE0's exact exchange is cut off at 7 Å in both phases. No other size of molecule was tried in the vapour. Every method shares rev-vdW-DF2's harmonic vibrations. The crystal has no thermal expansion or disorder, which overstates the entropy of sublimation and the pressure. The gas is ideal, with one conformer and any mirror image. Above its melting point the real pressure is the liquid's, which is lower. The vibrations come from finite differences, of 0.007 Å in the gas and 0.007 Å in the crystal, in a cell of 280 atoms at one k-point, with Phonopy and no dipole–dipole correction. Imaginary modes count as real, and none as under 8 cm⁻¹. By our own approximation, each group that can turn has a weak further spring, so that its entropy tends to a free rotor's and doesn't grow without limit.", "known_errors": ["In a check against measurements, rev-vdW-DF2 met our marks for enthalpies and temperatures, but missed our mark for changes between like compounds. They're mostly halides, carbonyls, cyclopentadienyls and β-diketonates, with no amide or alkoxide. Some vibrations, single points and gases' shapes were redone after its first scores.", "On 69 measured crystals the enthalpy's mean error was 13% in rev-vdW-DF2, 13% in r²SCAN-D4, 19% in r²SCAN+rVV10 and 11% in PBE0-D4, with biases of +8%, +3%, +17% and +3%. Part of that is the measurements', as two of one compound differ by 13% on average, in the 39 that have several. In rev-vdW-DF2 the change between 92 like pairs was off by 14 kJ/mol (81% of its mean size), with the right sign in 40 of the 53 changes of 10 kJ/mol or more.", "On 29, the kelvins at which a measured pressure is reached were off by 8%, 12%, 8% and 12%, in that order of methods, and the pressures by a mean 1.0, 1.6, 1.0 and 1.7 powers of ten. For the 16 metal-organics, hypothetical packings included, log10 of the calculated pressure over the measured one averaged +1.2, +1.9, +0.1 and +2.4, and 9 M(acac)3's entropies of sublimation were 12 to 20% too high, which r²SCAN+rVV10's high enthalpies offset.", "Hypothetical packings were off by 24% in 25 enthalpies and 15% in 6 temperatures, in rev-vdW-DF2. The worst temperature, ZrBr4's, was off by -44%.", "A second DFT program, our DFT code, repeated 44 early crystals' static energies on the same structures. It differed by a mean 1.5% in r²SCAN+rVV10, but was always lower in rev-vdW-DF2: by 4 to 7% for compounds with carbon, and by up to 18% for halides.", "In small crystals, 680 eV (six tested) or finer grids (five) moved the static energies by 0.6% at most. Another 3 Å on the least vacuum and the mesh's least repeat (eleven) moved them by up to 0.3%, or 2% in SbI3. A larger cell for the vibrations moved six crystals' entropies by up to 1.6%, and their lowest optical modes by up to 7%, but in 39 whose first cell had forces of over 0.04 eV/Å it moved the entropy by up to 6%, and in 17 of those a low mode by 10 to 58%. ", "For a random 30 early molecules of over 35 atoms, a longer search of the gas's shapes, from another seed, gained at most 0.6 kJ/mol (0.3% of the static energy). "], "spin": {"net_unpaired_electrons": "0", "about": "No other spin of the crystal's own molecule was calculated. The monomer's spin was chosen separately."}, "sublimation": [{"change": "La2(OtBu)2(C5H5)4, crystal → La2(OtBu)2(C5H5)4, gas", "static_energy_kJ_per_mol": {"rev-vdW-DF2": 172.0, "r²SCAN-D4": 151.6, "r²SCAN+rVV10": 177.7, "PBE0-D4": 148.1, "range": "29.6 kJ/mol, 18% of their mean size"}, "enthalpy_at_298_K_kJ_per_mol": {"rev-vdW-DF2": 167.1, "r²SCAN-D4": 146.8, "r²SCAN+rVV10": 172.9, "PBE0-D4": 143.3, "range": "29.6 kJ/mol, 19% of their mean size"}, "entropy_at_298_K_and_1_bar_J_per_mol_K": 256, "zero_point_change_kJ_per_mol": -3.4}, {"change": "1/2 La2(OtBu)2(C5H5)4, crystal → LaC14H19O (the monomer), gas", "static_energy_kJ_per_mol": {"rev-vdW-DF2": 184.8, "r²SCAN-D4": 175.4, "r²SCAN+rVV10": 193.6, "PBE0-D4": 173.7, "range": "19.9 kJ/mol, 11% of their mean size"}, "enthalpy_at_298_K_kJ_per_mol": {"rev-vdW-DF2": 177.2, "r²SCAN-D4": 167.8, "r²SCAN+rVV10": 186.0, "PBE0-D4": 166.1, "range": "19.9 kJ/mol, 11% of their mean size"}, "entropy_at_298_K_and_1_bar_J_per_mol_K": 270, "zero_point_change_kJ_per_mol": -5.3}], "vapour_pressure_over_the_crystal": {"°C": [25, 225, 275, 325], "log10_Pa": {"r²SCAN-D4": [-7.3, 2.9, 4.3, 5.4], "r²SCAN+rVV10": [-11.9, 0.2, 1.9, 3.2], "PBE0-D4": [-6.7, 3.2, 4.6, 5.7]}, "K_at_which_it_is_133_Pa_(1_Torr)": {"rev-vdW-DF2": 536, "r²SCAN-D4": 474, "r²SCAN+rVV10": 557, "PBE0-D4": 463, "range": "94 K, 19% of their mean size"}, "share_of_the_molecules_there": {"La2(OtBu)2(C5H5)4": {"rev-vdW-DF2": 0.66, "r²SCAN-D4": 0.98, "r²SCAN+rVV10": 0.78, "PBE0-D4": 0.99}, "LaC14H19O (the monomer)": {"rev-vdW-DF2": 0.34, "r²SCAN-D4": 0.024, "r²SCAN+rVV10": 0.22, "PBE0-D4": 0.014}}}, "parts_of_the_first_static_energy_kJ_per_mol": {"parting_the_rigid_molecules_in_rev-vdW-DF2": 177.3, "their_relaxing_in_the_gas_in_rev-vdW-DF2": -5.4, "the_D4_term_of_r²SCAN-D4": 98.8, "the_D4_term_of_PBE0-D4": 158.2}, "in_rev-vdW-DF2": {"mean_bonds_Å": {"relaxed_crystal": {"La–O": 2.398, "La–C": 2.846, "La to La (bridged, and perhaps no bond)": 3.777}, "gas": {"La–O": 2.413, "La–C": 2.847, "La to La (bridged, and perhaps no bond)": 3.799}}, "crystal": {"density_g_per_cm3": 1.697, "short_contacts_between_molecules_Å": {"C···H": 2.67, "C···C": 3.3, "H···H": 2.25}, "lowest_optical_modes_at_Γ_cm-1": "12 25 29 35 35 39 42 45 47 49 50 52", "space_group": "P2_1/c", "hall_symbol": "-P 2ybc", "cell_Å_and_degrees": [8.381, 15.985, 11.973, 90.0, 123.392, 90.0], "fractional_sites": "La 0.6034 0.9680 0.1791; O 0.3778 0.9246 0.9566; C 0.3514 0.7805 0.8786; C 0.0792 0.8815 0.7566; C 0.1752 0.8273 0.9818; C 0.2480 0.8540 0.8946; C 0.7277 0.7979 0.2415; C 0.8006 0.8365 0.3673; C 0.8285 0.8306 0.1869; C 0.9448 0.8938 0.3898; C 0.9632 0.8895 0.2788; C 0.5729 0.0062 0.3974; C 0.5486 0.0853 0.3367; C 0.4109 0.9565 0.3094; C 0.3707 0.0849 0.2107; C 0.2854 0.0055 0.1944; H 0.2501 0.7284 0.8284; H 0.4710 0.7583 0.9765; H 0.4075 0.7988 0.8179; H 0.0040 0.9350 0.7652; H 0.9752 0.8302 0.7071; H 0.1276 0.8976 0.6897; H 0.2961 0.8130 0.0846; H 0.0855 0.7709 0.9406; H 0.0886 0.8772 0.9865; H 0.6181 0.7495 0.1966; H 0.7533 0.8247 0.4344; H 0.8064 0.8134 0.0911; H 0.0293 0.9333 0.4777; H 0.0642 0.9251 0.2673; H 0.6922 0.9872 0.4961; H 0.6482 0.1377 0.3811; H 0.3864 0.8927 0.3285; H 0.3086 0.1365 0.1397; H 0.1477 0.9857 0.1081"}, "gas": {"La2(OtBu)2(C5H5)4": {"search": "The learned potential OrbMol-v2 relaxed 24 shaken starts, with any groups turned, and no other isomer tried. DFT relaxed the shape that it has in the crystal's start, and the potential's lowest. They ended within 0.3 kJ/mol. One ring was then turned halfway to its next atom and it was relaxed again, which gained under 0.3 kJ/mol, if anything.", "ligand_atoms_at_bonding_distance": "La has 10 C and 2 O (×2)", "dipole_D": 0.0, "symmetry_within_0.3_Å": {"symmetry_number": 2}, "lowest_modes_cm-1": "10i 20 35 37 37 39 51 55 67 67 68 81", "structure_Å": "La -1.312 1.007 -0.934; La 1.312 -1.007 0.934; O 1.067 0.613 -0.837; O -1.067 -0.613 0.837; C 2.329 0.334 -2.910; C 3.401 1.278 -0.851; C 1.671 2.606 -2.083; C -2.329 -0.334 2.910; C -3.401 -1.278 0.851; C -1.671 -2.606 2.083; C 2.105 1.198 -1.664; C -2.105 -1.198 1.664; C -1.402 0.728 -3.773; C -2.701 1.160 -3.406; C -1.232 -0.602 -3.302; C -3.330 0.106 -2.696; C -2.423 -0.986 -2.642; C -3.039 3.247 -0.682; C -3.031 2.677 0.615; C -1.755 3.799 -0.926; C -1.746 2.889 1.181; C -0.961 3.584 0.232; C 3.039 -3.247 0.682; C 3.031 -2.677 -0.615; C 1.755 -3.799 0.926; C 1.746 -2.889 -1.181; C 0.961 -3.584 -0.232; C 1.402 -0.728 3.773; C 2.701 -1.160 3.406; C 1.232 0.602 3.302; C 3.330 -0.106 2.696; C 2.423 0.986 2.642; H 3.116 0.772 -3.543; H 1.408 0.264 -3.505; H 2.640 -0.682 -2.628; H 3.265 1.911 0.038; H 4.220 1.700 -1.454; H 3.723 0.273 -0.524; H 0.728 2.572 -2.658; H 2.428 3.076 -2.731; H 1.525 3.247 -1.201; H -3.116 -0.772 3.543; H -1.408 -0.264 3.505; H -2.640 0.682 2.628; H -3.265 -1.911 -0.038; H -4.220 -1.700 1.454; H -3.723 -0.273 0.524; H -0.728 -2.572 2.658; H -2.428 -3.076 2.731; H -1.525 -3.247 1.201; H -0.679 1.302 -4.353; H -3.140 2.129 -3.638; H -0.352 -1.228 -3.439; H -4.343 0.121 -2.294; H -2.612 -1.960 -2.195; H -3.885 3.265 -1.366; H -3.879 2.198 1.106; H -1.446 4.324 -1.830; H -1.421 2.589 2.176; H 0.065 3.916 0.381; H 3.885 -3.265 1.366; H 3.879 -2.198 -1.106; H 1.446 -4.324 1.830; H 1.421 -2.589 -2.176; H -0.065 -3.916 -0.381; H 0.679 -1.302 4.353; H 3.140 -2.129 3.638; H 0.352 1.228 3.439; H 4.343 -0.121 2.294; H 2.612 1.960 2.195"}, "LaC14H19O (the monomer)": {"search": "The learned potential OrbMol-v2 relaxed 32 shaken starts, with its groups turned and its ligands swung about the metal. DFT relaxed the shape that it has in the crystal's start, and the potential's lowest. They ended within 0.3 kJ/mol. One ring was then turned halfway to its next atom and it was relaxed again, which gained under 0.3 kJ/mol, if anything.", "net_unpaired_electrons": 0, "ligand_atoms_at_bonding_distance": "La has 10 C and 1 O", "dipole_D": 1.58, "symmetry_within_0.3_Å_with_its_nearly_free_rotors_taken_as_round": {"symmetry_number": 1}, "lowest_modes_cm-1": "5i 6 11 18 25 60 86 111 206 208 213 213", "structure_Å": "La -0.066 -0.389 -0.052; O 0.866 1.257 0.937; C 0.253 3.326 1.990; C 2.273 3.151 0.491; C 2.265 2.008 2.735; C 1.411 2.430 1.534; C -2.214 -0.613 1.779; C -2.227 -1.853 1.080; C -2.607 0.402 0.875; C -2.633 -1.602 -0.253; C -2.855 -0.206 -0.386; C 0.015 -0.977 -2.814; C 1.016 0.015 -2.618; C 0.463 -2.175 -2.207; C 2.080 -0.572 -1.891; C 1.735 -1.923 -1.629; H 0.623 4.248 2.465; H -0.378 2.788 2.714; H -0.370 3.605 1.126; H 3.082 2.490 0.147; H 2.723 4.067 0.906; H 1.658 3.429 -0.380; H 3.078 1.342 2.405; H 1.646 1.466 3.467; H 2.712 2.881 3.236; H -1.963 -0.471 2.830; H -2.003 -2.831 1.507; H -2.701 1.462 1.106; H -2.753 -2.346 -1.039; H -3.199 0.303 -1.286; H -0.920 -0.845 -3.358; H 0.982 1.042 -2.983; H -0.070 -3.125 -2.196; H 2.998 -0.072 -1.586; H 2.359 -2.653 -1.111"}}}, "doubts": ["Some of these results are doubtful; see the notes after them."], "notes_on_the_results": {"doubts": ["Free La2(OtBu)2(C5H5)4 has 1 mode under 15 cm⁻¹ in size. Unless it's only a group's turning, such a mode swings too far in the harmonic model, and each may overstate the pressure two to four times."]}, "run_times": ["r²SCAN single point on a molecule, to choose its spin, in VASP (70 atoms): 79 s on 32 vCPUs (AMD EPYC).", "rev-vdW-DF2 relaxation of a crystal and its cell in VASP (140 atoms): 3,728 s on 16 vCPUs (AMD EPYC).", "rev-vdW-DF2 force constants of a crystal by finite differences in VASP, 11 runs (280 atoms): 2,273 to 6,954 s each on 32 vCPUs (AMD EPYC, Intel Xeon).", "phonons and free energies from the force constants, in Phonopy (140 atoms): 4 s on 4 vCPUs (AMD EPYC).", "single points on a crystal, up to r²SCAN+rVV10, in VASP (140 atoms): 1,045 s on 16 vCPUs (AMD EPYC).", "single points on a crystal, up to PBE0, in VASP (140 atoms): 6,191 s on 16 vCPUs (AMD EPYC).", "rev-vdW-DF2 single point on a molecule in its crystal's shape, in VASP (70 atoms): 317 s on 32 vCPUs (Intel Xeon).", "a search of a molecule's shapes, with the learned potential OrbMol-v2, 3 runs (35 to 70 atoms): 109 to 507 s each on 8 vCPUs (AMD EPYC, Intel Xeon).", "rev-vdW-DF2 relaxation of a molecule in VASP, 3 runs (70 atoms): 851 to 2,841 s each on 32 vCPUs (AMD EPYC, Intel Xeon).", "rev-vdW-DF2 force constants of a molecule by finite differences in VASP, 5 runs (70 atoms): 1,117 to 3,147 s each on 32 vCPUs (AMD EPYC, Intel Xeon).", "single points on a molecule, up to r²SCAN+rVV10, in VASP (70 atoms): 711 s on 32 vCPUs (AMD EPYC).", "single points on a molecule, up to PBE0, in VASP (70 atoms): 898 s on 32 vCPUs (AMD EPYC).", "r²SCAN single point on a molecule, to choose its spin, in VASP (35 atoms): 99 s on 16 vCPUs (Intel Xeon).", "rev-vdW-DF2 relaxation of a molecule in VASP, 3 runs (35 atoms): 1,387 to 2,745 s each on 16 vCPUs (AMD EPYC, Intel Xeon).", "rev-vdW-DF2 force constants of a molecule by finite differences in VASP, 5 runs (35 atoms): 1,733 to 1,979 s each on 16 vCPUs (AMD EPYC, Intel Xeon).", "single points on a molecule, up to r²SCAN+rVV10, in VASP (35 atoms): 608 s on 16 vCPUs (AMD EPYC).", "single points on a molecule, up to PBE0, in VASP (35 atoms): 185 s on 16 vCPUs (AMD EPYC)."]}